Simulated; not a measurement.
{"formula": "K2SnCl4F2", "space_group": "C2/m", "property": "spin–orbit splittings at the band edges", "method": {"name": "r²SCAN with spin–orbit coupling", "program": "dft", "known_error": "In our tests on 11 semiconductors with no atom heavier than tellurium, r²SCAN's split-off energies were typically 5% under the measured ones (in Carrier and Wei, arXiv:cond-mat/0403409), while its gaps are usually too narrow, and its spin splittings have had only one test against measurement (Sakano et al., arXiv:1205.3005)."}, "notes": ["The bands, and so the gap, were made self-consistent with spin–orbit coupling, with no atom moved.", "The crystal has an inversion, which with time reversal keeps every level twofold, so no band's spins are split.", "The remaining notes are on the crystal's structure and ground state.", "The gap of a halide in r²SCAN+rVV10 is typically 25 to 35% too narrow, by our tests."], "caution": "The crystal's structure or ground state is in some doubt; see the notes after the results.", "values": {"r²SCAN_gap_without_the_coupling_eV": 3.83, "r²SCAN_gap_with_the_coupling_eV": 3.83, "valence_top_at": "Γ", "conduction_bottom_at": "Γ", "valence_spin_splitting_meV": 0, "valence_spin_splitting_coefficient_α_eV_Å": 0, "conduction_spin_splitting_meV": 0, "conduction_spin_splitting_coefficient_α_eV_Å": 0}, "structure": {"cell": {"a": 8.99, "b": 9.713, "c": 6.525, "beta": 131.46}, "sites": [["K", "4g", 0, 0.2096, 0], ["Sn", "2c", 0, 0, 0.5], ["Cl", "4h", 0, 0.2507, 0.5], ["Cl", "4i", 0.2971, 0, 0.9802], ["F", "4i", 0.1494, 0, 0.3732]], "relaxed_in": "r²SCAN+rVV10", "starting_structure": "a calculated one, made by putting other elements into a structure from the Materials Project or the Crystallography Open Database and relaxing it with the learned potential PET-OMat"}, "ground_state": {"method": "r²SCAN+rVV10", "program": "dft", "energy_above_hull_meV_per_atom": 16, "magnetic_order": "none"}, "notes_on_the_results": {"notes": ["Without the coupling, neither edge is a threefold level that lies clear of the other bands, so no split-off energy is given.", "The remaining notes are on the crystal's structure and ground state.", "The crystal's relaxation moved far from the starting structure."]}, "run_times": {"this_property": ["r²SCAN single point, 2 runs (9 atoms): 4 s (48 k-points) and 9 s (192 k-points) on 4 vCPUs (AMD EPYC).", "r²SCAN single point with band energies, 2 runs (9 atoms, 48 k-points): 4 s (bands at 5 k-points) and 9 s (bands at 96 k-points) on 4 vCPUs (AMD EPYC).", "r²SCAN+SOC single point with band energies (9 atoms, 48 k-points, with a search for the band edges over many further k-points): 8 s on 16 vCPUs (AMD EPYC).", "Together these used 3.9 vCPU-minutes."]}}